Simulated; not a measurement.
{"formula": "Mg3ZnSe4", "space_group": "P-43m", "property": "point defect", "of": {"defect": "Zn vacancy"}, "method": {"name": "HSE06 supercell at one k-point, with the atoms held where r²SCAN+rVV10 left them after a search in PBEsol, and corrected for its size", "program": "VASP 6.6.1, with our DFT code for the band gap and the permittivities, and pydefect 0.10.1 for the correction", "known_error": "This sort of defect wasn't checked systematically, but donors' levels deeper than 0.1 eV were 0.3 eV from measured ones on average, and anion vacancies' 0.5 eV; it binds localised holes less deeply than our study in r²SCAN, by up to 2 eV in the widest gaps."}, "notes": ["Charges from +4 to −2 were calculated, in a supercell of 48 atoms whose images lie 10.1 Å apart. There, at one mean-value k-point, away from Γ, VASP relaxed 38 defect structures with PBEsol, and then, with r²SCAN+rVV10, the best at each charge that the defect held. A relaxation stops, often at its first step in the second functional, once it is predicted to gain under 4 meV more in the first or 8 meV in the second, and that gain is counted. One that runs out of steps may have up to 50 meV left. The size correction (after Kumagai and Oba) uses a static permittivity of 7.3.", "VASP then ran HSE06 on six of the defect's structures and on the perfect cell, with the atoms held. Those are the states that were stable in r²SCAN or might become so, and the hybrid hasn't tested any other charge. The valence-band top is the perfect cell's highest level, moved by r²SCAN's step from its k-point to the true top, and the gap of 3.2 eV is HSE06's by our DFT code.", "The remaining notes are on the crystal's structure and ground state.", "The gap in r²SCAN+rVV10 is typically 20 to 30% too narrow, by our tests."], "caution": "Some of these results are doubtful; see the notes after them.", "values": {"stable_charges": null, "transition_levels": null}, "structure": {"cell": {"a": 5.857}, "sites": [["Mg", "3c", 0, 0.5, 0.5], ["Zn", "1a", 0, 0, 0], ["Se", "4e", 0.2434, 0.2434, 0.2434]], "relaxed_in": "r²SCAN+rVV10", "starting_structure": "a calculated one from the Alexandria database"}, "ground_state": {"method": "r²SCAN+rVV10", "program": "our DFT code", "energy_above_hull_meV_per_atom": 31, "magnetic_order": "none"}, "notes_on_the_results": {"notes": ["Its levels in HSE06 aren't settled, since not every run finished soundly.", "Counting from the valence-band top, the study from r²SCAN+rVV10's energies, in the same gap, has (+2/−1) unsettled at 0.68 eV; (−1/−2) at 1.84 eV. That study's energy at a charge of −1 isn't plain r²SCAN's, whose self-interaction tends to spread a carrier. The trapped hole's energy is taken from its orbital, as calculated in the same structure without that carrier. Not all of that study's levels are settled.", "These further numbers aren't settled. By HSE06's own states, at +3, +2, +1, −1 and −2, (+2/−1) lies 0.97 eV above the valence-band top, and (−1/−2) lies 1.37 eV above the valence-band top."]}, "run_times": {"this_property": ["Our DFT code, r²SCAN single point, 2 runs (8 atoms): 7 s (54 k-points) and 27 s (256 k-points) on 4 vCPUs.", "Our DFT code, r²SCAN single point with band energies, 3 runs (8 atoms): from 4 s (54 k-points, bands at 2 k-points) to 9 s (54 k-points, bands at 19 k-points) on 4 vCPUs, summing to 21 s.", "Our DFT code, HSE06 single point (8 atoms, 54 k-points): 9 s on 16 vCPUs (AMD EPYC).", "Our DFT code, r²SCAN DFPT Γ-point phonons, permittivity and Born charges with their ground state (8 atoms, 5×5×5 k-mesh, further k-points of its own for the field's response): 71 s on 4 vCPUs (Intel Xeon 6975P-C).", "pydefect, finite-size charge corrections, 51 runs: 2 to 4 s each on 4 vCPUs (AMD EPYC), summing to 1.9 min.", "Its runs, timed or not, include those on the perfect crystal, and the semilocal search for the defect's structures."]}}